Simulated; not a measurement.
{"formula": "ThSe", "space_group": "Fm-3m", "property": "electron–phonon coupling and superconductivity", "method": {"name": "An attempt at harmonic phonons and their coupling to the electrons by linear response in r²SCAN, without spin–orbit coupling, and then at the isotropic Eliashberg equations, with an assumed μ* of 0.13, the conventional value (arXiv:cond-mat/9604124), which we take at the phonons' root mean square energy", "program": "dft", "known_error": "In our tests, several metals that have been made had an imaginary phonon in PBEsol, and of the 48 that didn't, three had one in r²SCAN."}, "notes": ["Spin–orbit coupling is left out, which may matter with Th.", "The second relaxation and the linear response have no dispersion forces.", "The remaining notes are on the crystal's structure and ground state.", "A real form can lie above another if it is made at high pressure or temperature. DFT can also misrank two forms, as r²SCAN puts rutile above anatase, and hcp Co above bcc."], "caution": "Some of these results are doubtful; see the notes after them.", "structure": {"cell": {"a": 5.922}, "sites": [["Th", "4a", 0, 0, 0], ["Se", "4b", 0.5, 0.5, 0.5]], "relaxed_in": "r²SCAN+rVV10", "starting_structure": "a measured one from the Crystallography Open Database"}, "values": {"electron_phonon_coupling_lambda": null, "superconducting_temperature_K": null}, "ground_state": {"method": "r²SCAN+rVV10", "program": "dft", "energy_above_hull_meV_per_atom": 7, "magnetic_order": "none"}, "notes_on_the_results": {"notes": ["No value is given. In r²SCAN it has an imaginary harmonic phonon, of 5.0i meV at q = (1, 0, 0) in the reciprocal axes of the cell that is given. The crystal may distort, or be held by its atoms' own motion, or the functional may be wrong. In that phonon, Se has 51% of the atoms' mean square displacement and Th 49%. Of the mean square motion between Se and its nearest neighbours (Th), nearly all is across the bonds. There were 2 runs, in which the phonons' mesh, the k-points and the Fermi surface's mesh stood for supercells of the following widths. At 13, 38 and 101 Å, some phonons came out imaginary between the calculated wavevectors, and λ was 0.64. At 17, 34 and 109 Å, a calculated phonon was imaginary, at 5.0i meV. The last run that gave numbers is the one at 13, 38 and 101 Å.", "The run's numbers follow all the same. They may be far off.", "The DFT code relaxed the crystal again in r²SCAN, where its volume is 1.0% larger. Linear response gave its harmonic phonons and their coupling to the electrons, on a mesh that stands for a supercell 13 Å wide. The electrons' smearing of 0.4 eV, with which the phonons were calculated, can hide a weak charge-density wave. For the sums over the Fermi surface, the phonons and their coupling were interpolated onto a much denser mesh.", "Coupling: λ = 0.64, with 0.69 states per eV per atom at r²SCAN's Fermi level. The phonons that couple have a logarithmic mean of 4.6 meV and a root mean square of 8.2 meV, so λ⟨ω²⟩ = 44 meV². That product goes inversely as the mass of the atoms that move, so it weighs light atoms most, and compares the strength of scattering only between crystals of like masses. The highest phonon is 23.8 meV.", "Phonons under 4.2 meV give half of λ. By wavevector, the 14% of the zone that couples most strongly gives half. The three lowest of the 6 branches give 94%. By the atoms that move, Th gives 0.48 and Se gives 0.16.", "Transition: the isotropic Eliashberg equations give 0.92 K with an assumed repulsion of μ* = 0.13 at the phonons' root mean square energy, 1.3 K with 0.10 and 0.62 K with 0.16. McMillan's formula gives 1.1 K, and Allen and Dynes's 1.1 K.", "The anisotropic equations, which let the gap vary over the Fermi surface as it can in a clean crystal, and follow the density of states away from the Fermi level, give 1.3 K. At a quarter of that temperature, the middle 90% of the states at the Fermi level have gaps of 0.06 to 0.26 meV, a spread of 115% of their mean. They fall into two groups, with about 30% of the states near 0.07 and the rest near 0.20 meV.", "The coupling makes the electrons 1 + λ = 1.64 times as heavy, and with that their heat capacity over the temperature is γ = 5.37 mJ/(mol K²) per formula unit. The bands alone give a plasma energy of E = 5.4 eV and a Fermi speed of v = 0.65 × 10⁶ m/s, in the mean over directions. Without defects, the London penetration depth is then ħc√(1 + λ)/E = 47 nm. Mitrović's fit gives a superconducting gap of Δ = 0.142 meV for the isotropic transition, and so a coherence length of ħv/(πΔ(1 + λ)) = 581 nm. The isotropic gap and coherence length may be far off in a crystal with two groups of gaps.", "With an eighth of the points on the mesh for the Fermi surface, λ comes out 3% higher, and the transition within 0.1 K. The full mesh's density of states is within 3% of the converged one. These numbers are from the run at 13, 38 and 101 Å. The phonons were calculated directly at none of the wavevectors that would double the primitive cell, so an instability there could be missed. The usual correction of the interpolated phonons, from a finer mesh of k-points, couldn't be had, so they are interpolated plainly, which can put λ a fifth or more off.", "The remaining notes are on the crystal's structure and ground state.", "The crystal lies 7 meV per atom above another structure of this formula, one from our own calculations in space group P4/nmm."]}, "run_times": {"this_property": ["r²SCAN single point (2 atoms, 6×6×6 k-mesh): 5 s on 4 vCPUs (Intel Xeon).", "r²SCAN relaxation, 2 runs (2 atoms): 10 s (12×12×12 k-mesh, 4 steps) and 11 s (16×16×16 k-mesh, 2 steps) on 4 vCPUs (Intel Xeon).", "r²SCAN DFPT electron–phonon coupling with its ground state, Boltzmann resistivity and Eliashberg equations (2 atoms, 9×9×9 k-mesh, 3×3×3 q-mesh, 24×24×24 fine k- and q-mesh): 4.7 min on 16 vCPUs (Intel Xeon).", "r²SCAN DFPT electron–phonon coupling with its ground state, Boltzmann resistivity and Eliashberg equations, stopped early after an imaginary phonon (2 atoms, 8×8×8 k-mesh, 4×4×4 q-mesh): 19 s on 16 vCPUs (AMD EPYC).", "Together these used 83 vCPU-minutes."]}}